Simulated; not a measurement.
{"formula": "Na(CH4ON2)Cl·H2O", "space_group": "C2", "property": "band gap", "method": {"name": "HSE06, without phonons or spin–orbit coupling, but for the values that name the coupling", "program": "dft"}, "notes": ["HSE06's band edges were sought on its k-mesh, at points where the ground state's bands lie at or near their edges, and where its own levels pointed to a narrower gap. So a place that symmetry doesn't fix is usually taken from those bands, and is only rough.", "Coordinates of k are in the reciprocal axes of the conventional cell."], "structure": {"cell": {"a": 18.275, "b": 5.074, "c": 6.353, "beta": 109.27}, "sites": [["Na", "4c", 0, 0, 0.2379], ["C", "4c", 0.1622, 0.7943, 0.1704], ["O", "2a", 0, 0.3517, 0], ["O", "2b", 0, 0.6836, 0.5], ["O", "4c", 0.0895, 0.8001, 0.0839], ["N", "4c", 0.1976, 0.6233, 0.3338], ["N", "4c", 0.2073, 0.963, 0.105], ["H", "4c", 0.0433, 0.4763, 0.0413], ["H", "4c", 0.0441, 0.563, 0.5461], ["H", "4c", 0.165, 0.4971, 0.389], ["H", "4c", 0.1823, 0.0683, 0.9642], ["H", "4c", 0.2559, 0.6006, 0.3861], ["H", "4c", 0.2343, 0.4527, 0.8289], ["Cl", "4c", 0.117, 0.2161, 0.6066]], "relaxed_in": "r²SCAN+rVV10", "starting_structure": "a measured one from the Crystallography Open Database"}, "values": {"band_gap_eV": 6.57, "gap_type": "indirect", "valence_top_at": "near k = (1, 0.4, 0)", "conduction_bottom_at": "Γ", "least_direct_gap_eV": 6.76, "least_direct_gap_at": "Γ", "band_gap_with_spin_orbit_eV": 6.57}, "ground_state": {"method": "r²SCAN+rVV10", "program": "dft", "energy_above_hull_meV_per_atom": 20, "band_gap_eV": 5.51, "magnetic_order": "none"}, "notes_on_the_results": {"notes": ["Spin–orbit coupling doesn't change the gap in r²SCAN on this structure, and so is taken not to change HSE06's.", "The remaining notes are on the crystal's structure and ground state.", "Its volume ends 6% smaller than in the measured structure from which it began. The calculation leaves out thermal and zero-point expansion."], "on_the_method": {"known_error": "In our tests on 19 crystals other than halides to which it gave over 6 eV, HSE06 missed the measured gap, mostly an edge of absorption, by 0.65 eV on average, and was usually too narrow."}}, "run_times": {"this_property": ["HSE06 single point with band energies (26 atoms, 30 k-points, bands at 4 k-points): 30 s on 16 vCPUs (AMD EPYC).", "r²SCAN single point (26 atoms, 36 k-points): 12 s on 4 vCPUs (AMD EPYC).", "r²SCAN single point (26 atoms, 144 k-points): 9 s on 16 vCPUs (AMD EPYC).", "r²SCAN single point with band energies (26 atoms, 36 k-points, bands at 86 k-points): 14 s on 16 vCPUs (AMD EPYC).", "r²SCAN single point with band energies (26 atoms, 36 k-points, bands at 14 k-points): 16 s on 4 vCPUs (AMD EPYC).", "r²SCAN+SOC single point with band energies (26 atoms, 36 k-points, with a search for the band edges over many further k-points): 46 s on 16 vCPUs (AMD EPYC).", "Together these used 28 vCPU-minutes.", "Of these, the runs added for a study of the band edges with spin–orbit coupling (methods run: r²SCAN, r²SCAN+SOC) used 20 vCPU-minutes.", "A calculation may also rest on runs that weren't added for it."]}}